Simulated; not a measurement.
{"series": "Wet etching by H₂O₂, keeping its O–O bond, with 3 further water molecules: Si–NHSiH₃, with NH₂ or F on the centre", "what_changes": "the number of F groups on the centre", "about": "These values are gathered from the members' own records, and the series may have further members that aren't given here. A pair of members is compared in the methods that have both. The methods disagree on it if two put it in opposite orders, each by more than any stated margin, and it's otherwise too close to tell if one is within that margin. Signs are counted likewise. A percentage is null where the mean size is within the margin. Agreement between methods doesn't show that they're right.", "quantities": [{"quantity": "the free-energy barrier at 25 °C, in kJ/mol, as the largest rise from the separate reactants, their complex or an intermediate", "methods_and_checks": ["Each cluster is a free molecule, whose name gives the bond that breaks after a dash, or as atoms 1 and 2 of its SMILES, and one step's rate isn't a film's etch rate. The functionals' values are def2-TZVPD single points by PySCF 2.15.1, in SMD water unless another continuum is named, on B3LYP-D4's structures, which a learned potential proposed, and with B3LYP-D4's vibrations. Any CCSD(T) is Psi4 1.11's DLPNO, with MP2's correction to the basis limit and ωB97M-V's solvation. The separate reactants are the cluster alone, and the etchant with its waters, each at 1 mol/L but for water, which is pure. Every method's barrier is along the path whose top is the lowest found by ωB97M-V, though it may start from a minimum beside that path, and every method's highest free energy is on that same path, which needn't be the lowest by the other methods. These calculations missed their check against measurements. ωB97M-V's barriers are 13 kJ/mol (17%) off on average for molecules in water, and order 49 of 53 clearly different pairs rightly, but its differences are about as far off as the measured ones are large. Against films' etch rates it's 27 kJ/mol (30%) off for Si, Ge and their compounds, and 44 (54%) too low for metals' oxides. It orders only 24 of 35 clear pairs of films rightly, and wrongly makes nitride faster than silica in dilute HF, and Ge slower than Si in H₂O₂."]}, {"quantity": "the path's highest free energy above the separate reactants at 25 °C, in kJ/mol", "methods_and_checks": ["Each cluster is a free molecule, whose name gives the bond that breaks after a dash, or as atoms 1 and 2 of its SMILES, and one step's rate isn't a film's etch rate. The functionals' values are def2-TZVPD single points by PySCF 2.15.1, in SMD water unless another continuum is named, on B3LYP-D4's structures, which a learned potential proposed, and with B3LYP-D4's vibrations. Any CCSD(T) is Psi4 1.11's DLPNO, with MP2's correction to the basis limit and ωB97M-V's solvation. The separate reactants are the cluster alone, and the etchant with its waters, each at 1 mol/L but for water, which is pure. Every method's barrier is along the path whose top is the lowest found by ωB97M-V, though it may start from a minimum beside that path, and every method's highest free energy is on that same path, which needn't be the lowest by the other methods. These calculations missed their check against measurements. ωB97M-V's barriers are 13 kJ/mol (17%) off on average for molecules in water, and order 49 of 53 clearly different pairs rightly, but its differences are about as far off as the measured ones are large. Against films' etch rates it's 27 kJ/mol (30%) off for Si, Ge and their compounds, and 44 (54%) too low for metals' oxides. It orders only 24 of 35 clear pairs of films rightly, and wrongly makes nitride faster than silica in dilute HF, and Ge slower than Si in H₂O₂."], "members": [{"member": "Si(NH₂)₃–NHSiH₃", "ωB97M-V": 54.5, "PBE0-D3(BJ)": 51.7, "r²SCAN-D4": 44.1, "LC-ωPBE-D3(BJ)": 53.6, "ωB97M-V in C-PCM": 62.3}, {"member": "Si(NH₂)₂F–NHSiH₃", "ωB97M-V": 52.4, "PBE0-D3(BJ)": 42.2, "r²SCAN-D4": 34.5, "LC-ωPBE-D3(BJ)": 46.0, "ωB97M-V in C-PCM": 64.3}], "agreement": {"margin": 4.0, "all methods": {"on_each_member's_sign": {"agree": 2, "disagree": 0}, "on_each_pair's_order": {"agree": 0, "disagree": 0, "too_close_to_tell": 1}}, "PBE0-D3(BJ) against ωB97M-V": {"on_each_member's_sign": {"agree": 2, "disagree": 0}, "on_each_pair's_order": {"agree": 0, "disagree": 0, "too_close_to_tell": 1}, "mean_difference": -6.5, "mean_absolute_difference_as_percent_of_the_mean_size": 12.2, "mean_absolute_difference_in_changes_between_members_as_percent_of_their_mean_size": null}, "r²SCAN-D4 against ωB97M-V": {"on_each_member's_sign": {"agree": 2, "disagree": 0}, "on_each_pair's_order": {"agree": 0, "disagree": 0, "too_close_to_tell": 1}, "mean_difference": -14.1, "mean_absolute_difference_as_percent_of_the_mean_size": 26.5, "mean_absolute_difference_in_changes_between_members_as_percent_of_their_mean_size": null}, "LC-ωPBE-D3(BJ) against ωB97M-V": {"on_each_member's_sign": {"agree": 2, "disagree": 0}, "on_each_pair's_order": {"agree": 0, "disagree": 0, "too_close_to_tell": 1}, "mean_difference": -3.65, "mean_absolute_difference_as_percent_of_the_mean_size": 6.8, "mean_absolute_difference_in_changes_between_members_as_percent_of_their_mean_size": null}, "ωB97M-V in C-PCM against ωB97M-V": {"on_each_member's_sign": {"agree": 2, "disagree": 0}, "on_each_pair's_order": {"agree": 0, "disagree": 0, "too_close_to_tell": 1}, "mean_difference": 9.85, "mean_absolute_difference_as_percent_of_the_mean_size": 18.4, "mean_absolute_difference_in_changes_between_members_as_percent_of_their_mean_size": null}}}, {"quantity": "the free energy of the whole reaction with the neutral reagent, between separate molecules with no explicit water at 25 °C, in kJ/mol", "methods_and_checks": ["Each cluster is a free molecule, whose name gives the bond that breaks after a dash, or as atoms 1 and 2 of its SMILES, and one step's rate isn't a film's etch rate. The functionals' values are def2-TZVPD single points by PySCF 2.15.1, in SMD water unless another continuum is named, on B3LYP-D4's structures, which a learned potential proposed, and with B3LYP-D4's vibrations. Any CCSD(T) is Psi4 1.11's DLPNO, with MP2's correction to the basis limit and ωB97M-V's solvation. The separate reactants are the cluster alone, and the etchant with its waters, each at 1 mol/L but for water, which is pure.", "Against eight measured equilibria, ωB97M-V's net reactions are 28 kJ/mol (109%) too favourable for the four in which HF replaces a borate's OH, and 6 (47%) off on average for the rest."], "members": [{"member": "Si(NH₂)₃–NHSiH₃", "ωB97M-V": -26.0, "PBE0-D3(BJ)": -21.9, "r²SCAN-D4": -31.1, "LC-ωPBE-D3(BJ)": -20.0, "CCSD(T)": -24.3, "ωB97M-V in C-PCM": -28.7}, {"member": "Si(NH₂)₂F–NHSiH₃", "ωB97M-V": -17.9, "PBE0-D3(BJ)": -13.3, "r²SCAN-D4": -22.1, "LC-ωPBE-D3(BJ)": -12.0, "CCSD(T)": -17.3, "ωB97M-V in C-PCM": -21.9}], "agreement": {"margin": 4.0, "all methods": {"on_each_member's_sign": {"agree": 2, "disagree": 0}, "on_each_pair's_order": {"agree": 1, "disagree": 0}}, "PBE0-D3(BJ) against ωB97M-V": {"on_each_member's_sign": {"agree": 2, "disagree": 0}, "on_each_pair's_order": {"agree": 1, "disagree": 0}, "mean_difference": 4.35, "mean_absolute_difference_as_percent_of_the_mean_size": 19.8, "mean_absolute_difference_in_changes_between_members_as_percent_of_their_mean_size": 6.2}, "r²SCAN-D4 against ωB97M-V": {"on_each_member's_sign": {"agree": 2, "disagree": 0}, "on_each_pair's_order": {"agree": 1, "disagree": 0}, "mean_difference": -4.65, "mean_absolute_difference_as_percent_of_the_mean_size": 21.2, "mean_absolute_difference_in_changes_between_members_as_percent_of_their_mean_size": 11.1}, "LC-ωPBE-D3(BJ) against ωB97M-V": {"on_each_member's_sign": {"agree": 2, "disagree": 0}, "on_each_pair's_order": {"agree": 1, "disagree": 0}, "mean_difference": 5.95, "mean_absolute_difference_as_percent_of_the_mean_size": 27.1, "mean_absolute_difference_in_changes_between_members_as_percent_of_their_mean_size": 1.2}, "CCSD(T) against ωB97M-V": {"on_each_member's_sign": {"agree": 2, "disagree": 0}, "on_each_pair's_order": {"agree": 1, "disagree": 0}, "mean_difference": 1.15, "mean_absolute_difference_as_percent_of_the_mean_size": 5.2, "mean_absolute_difference_in_changes_between_members_as_percent_of_their_mean_size": 13.6}, "ωB97M-V in C-PCM against ωB97M-V": {"on_each_member's_sign": {"agree": 2, "disagree": 0}, "on_each_pair's_order": {"agree": 1, "disagree": 0}, "mean_difference": -3.35, "mean_absolute_difference_as_percent_of_the_mean_size": 15.3, "mean_absolute_difference_in_changes_between_members_as_percent_of_their_mean_size": 16.0}}}]}